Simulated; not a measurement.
{"formula": "CuNi5Te8", "space_group": "F-43m", "property": "orbital make-up of the electronic states", "method": {"name": "r²SCAN, with Löwdin's projections of the states", "program": "our DFT code", "known_error": "In our tests on 61 crystals, our DFT code and VASP agreed within 0.05 eV on a centre and 1 point on a share nine times in ten, but another choice of orbitals often changes a share by 10 to 60% of itself, and typically moves a centre by 0.1 eV, or by 0.3 for an early metal's d and 0.7 for a metal's p."}, "notes": ["Our DFT code projects the states on free atoms' orbitals, made orthogonal by Löwdin's method, and our own script averages over energy, so counts and shares are approximate.", "A shell's centre is the mean energy of the middle 80% of its filled states, over all its element's atoms, and its marks are the means around their 10% and 90% points. Its count includes its share of the bonds, so a formally empty shell has one too.", "Energies are from the Fermi level, and states are counted down to −12 eV, or −17 for Te 5s and Te 5p. A shell may have gaps between its marks, so its centre is a mean and needn't be a level. Weight in a distant band can pull a mark far out, and the centre too.", "Densities of states are of both spins, and are converged to about 5%, except beside narrow peaks and in dips. Those at the Fermi level are averaged over about 0.1 eV, so beside a steep edge they take in its tail.", "The rest of the states lies in shells that aren't named, such as most elements' outer s, or in no orbital, as between the atoms. Most metals' empty p shells aren't projected on, so their neighbours' counts and shares take in part of that weight.", "These states are calculated without spin–orbit coupling, which would split Te 5p."], "values": {"filled_shells": {"Cu 3d": {"electrons_per_atom": 9.7, "centre_eV": -3.26, "lower_mark_eV": -4.3, "upper_mark_eV": -2.2}, "Ni 3d": {"electrons_per_atom": 8.8, "centre_eV": -2.4, "lower_mark_eV": -3.9, "upper_mark_eV": -1.2}, "Te 5s": {"electrons_per_atom": 1.9, "centre_eV": -11.97, "lower_mark_eV": -13.2, "upper_mark_eV": -8.1}, "Te 5p": {"electrons_per_atom": 4.3, "centre_eV": -3.76, "lower_mark_eV": -6.0, "upper_mark_eV": -1.1}}, "states_at_the_fermi_level_per_eV_per_atom": 0.59, "mean_states_per_eV_per_atom_in_ranges_from_the_fermi_level": {"−1.5 to 0 eV": 0.56, "−0.3 to 0 eV": 0.61, "0 to 0.3 eV": 0.66, "0 to 1.5 eV": 0.63}, "shares_at_the_fermi_level_percent": {"Te 5p": 48, "Ni 3d": 41, "Te 5s": 4, "Cu 3d": 2, "the rest": 5}, "states_at_the_fermi_level_per_eV_per_atom_of_its_element": {"Cu 3d": 0.15, "Ni 3d": 0.68, "Te 5s": 0.04, "Te 5p": 0.5}}, "structure": {"cell": {"a": 10.732}, "sites": [["Cu", "4a", 0, 0, 0], ["Ni", "4c", 0.25, 0.25, 0.25], ["Ni", "16e", 0.625, 0.625, 0.625], ["Te", "16e", 0.3836, 0.3836, 0.3836], ["Te", "16e", 0.8644, 0.8644, 0.8644]], "relaxed_in": "r²SCAN", "starting_structure": "a calculated one from the Alexandria database"}, "ground_state": {"method": "r²SCAN", "program": "our DFT code", "energy_above_hull_meV_per_atom": 6, "magnetic_order": "none"}, "notes_on_the_results": {"notes": ["Within 1.5 eV of the Fermi level the density of states, per eV and atom and averaged over about 0.1 eV, is highest (0.87) at the lower end of that range. Within 1.5 eV of the Fermi level it is lowest (0.32) at −0.80 eV."]}, "run_times": {"this_property": ["Our DFT code, r²SCAN single point with density of states (14 atoms, 6×6×6 k-mesh, 11×11×11 k-mesh for the density of states): 33 s on 16 vCPUs (AMD EPYC)."]}}